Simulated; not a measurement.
{"series": "Pairs of H in oxygen vacancies in amorphous In–Ga–Zn oxides with Ga:Zn = 2:1", "what_changes": "In's share of the cations, and the rate of cooling where the members' names differ in it", "about": "These values are gathered from the members' own records, and the series may have further members that aren't given here. A pair of members is compared in the methods that have both. The methods disagree on it if two put it in opposite orders, each by more than any stated margin, and it's otherwise too close to tell if one is within that margin. Signs are counted likewise. A percentage is null where the mean size is within the margin. Agreement between methods doesn't show that they're right.", "quantities": [{"quantity": "the share of sites that aren't at charge +2 with the Fermi level at the conduction edge, before any hop, in %", "methods_and_checks": ["Plane-wave PAW DFT, in periodic amorphous cells of about 72 metal atoms that a learned potential quenched and r²SCAN relaxed. r²SCAN found the structures, and the hybrids are single points there. DD-PBE0 has 1/ε∞ of exact exchange, and HISS is a double range-separated hybrid. \"HSE06, relaxed\" is no single point, but has each structure converged again in HSE06. At each charge DFT relaxed starting structures about the site, and for a full shell that stayed there a learned potential proposed more. The lowest form at the site was taken, which needn't be the lowest in the cell. Where hops were searched, it then settled, step by step, into any lower minimum that it reaches with its electrons kept, either over less than 0.2 eV or, if that minimum is no hop away, by a way no higher than its lowest hop. Values are for the settled form unless they say otherwise. At charge 0 only forms with both H on metals were searched, and others may lie lower. At +2, which was searched less widely, the pair is H₂, or one H on metal with a hydroxyl near it. A formation energy has the Fermi level at the conduction edge, counts O from ½O₂ and H from ½H₂ at rest, and has Kumagai and Oba's correction for a charge's images. A level (q/q′) is the Fermi level at which those charges tie. Levels are counted from the same method's conduction edge in the perfect cell, with its atoms at rest, so a negative one is in the gap and a positive one in the band. A site that traps nothing in r²SCAN counts as a donor in the hybrids too, in which no search was made. From each method's conduction edge, 29 levels lay on average 0.57 eV higher in r²SCAN than in the RPA with G₀W₀'s edge, and 0.40 higher in HSE06 (19 and 14% of G₀W₀'s gap). DD-PBE0's and HISS's differed from the RPA's by 2 and 5% of it (root mean squares), though their gaps are 17% wider. In a larger sample r²SCAN's offset from the RPA was about 60% greater in Ga₂O₃ than in In-rich films, and HSE06's 35% (from seven and eight levels), so both probably understate a fall in levels with Ga. Shallow forms may ionise in a larger cell, and are commonest in films with little Ga. We found no measured thermodynamic level or formation energy of this defect in an amorphous film, so those and their trends with composition are unchecked. HSE06's gap of amorphous InGaZnO₄ is 21% under measured ones, and DD-PBE0's and HISS's are 8 to 9% over."], "members": [{"member": "In:Ga:Zn = 0:2:1, cooled at 10 K/ps", "note": "Of 8 sites.", "r²SCAN": 25.0, "HSE06": 62.0, "DD-PBE0": 100.0, "HISS": 100.0}, {"member": "In:Ga:Zn = 1:2:1, cooled at 10 K/ps", "note": "Of 8 sites.", "r²SCAN": 0.0, "HSE06": 0.0, "DD-PBE0": 50.0, "HISS": 38.0}, {"member": "In:Ga:Zn = 3:2:1, cooled at 10 K/ps", "note": "Of 8 sites.", "r²SCAN": 0.0, "HSE06": 0.0, "DD-PBE0": 0.0, "HISS": 0.0}], "agreement": {"margin": 25.0, "all methods": {"on_each_member's_sign": {"agree": 0, "disagree": 0, "too_close_to_tell": 3}, "on_each_pair's_order": {"agree": 0, "disagree": 0, "too_close_to_tell": 3}}, "HSE06 against r²SCAN": {"on_each_member's_sign": {"agree": 0, "disagree": 0, "too_close_to_tell": 3}, "on_each_pair's_order": {"agree": 0, "disagree": 0, "too_close_to_tell": 3}, "mean_difference": 12.3, "mean_absolute_difference_as_percent_of_the_mean_size": null, "mean_absolute_difference_in_changes_between_members_as_percent_of_their_mean_size": null}, "DD-PBE0 against r²SCAN": {"on_each_member's_sign": {"agree": 0, "disagree": 0, "too_close_to_tell": 3}, "on_each_pair's_order": {"agree": 0, "disagree": 0, "too_close_to_tell": 3}, "mean_difference": 41.7, "mean_absolute_difference_as_percent_of_the_mean_size": null, "mean_absolute_difference_in_changes_between_members_as_percent_of_their_mean_size": null}, "HISS against r²SCAN": {"on_each_member's_sign": {"agree": 0, "disagree": 0, "too_close_to_tell": 3}, "on_each_pair's_order": {"agree": 0, "disagree": 0, "too_close_to_tell": 3}, "mean_difference": 37.7, "mean_absolute_difference_as_percent_of_the_mean_size": null, "mean_absolute_difference_in_changes_between_members_as_percent_of_their_mean_size": null}}}, {"quantity": "the mean over sites of the level (+2/0) from the conduction edge, in eV", "methods_and_checks": ["Plane-wave PAW DFT, in periodic amorphous cells of about 72 metal atoms that a learned potential quenched and r²SCAN relaxed. r²SCAN found the structures, and the hybrids are single points there. DD-PBE0 has 1/ε∞ of exact exchange, and HISS is a double range-separated hybrid. \"HSE06, relaxed\" is no single point, but has each structure converged again in HSE06. At each charge DFT relaxed starting structures about the site, and for a full shell that stayed there a learned potential proposed more. The lowest form at the site was taken, which needn't be the lowest in the cell. Where hops were searched, it then settled, step by step, into any lower minimum that it reaches with its electrons kept, either over less than 0.2 eV or, if that minimum is no hop away, by a way no higher than its lowest hop. Values are for the settled form unless they say otherwise. At charge 0 only forms with both H on metals were searched, and others may lie lower. At +2, which was searched less widely, the pair is H₂, or one H on metal with a hydroxyl near it. A formation energy has the Fermi level at the conduction edge, counts O from ½O₂ and H from ½H₂ at rest, and has Kumagai and Oba's correction for a charge's images. A level (q/q′) is the Fermi level at which those charges tie. Levels are counted from the same method's conduction edge in the perfect cell, with its atoms at rest, so a negative one is in the gap and a positive one in the band. A site that has no such form, as one that traps nothing, has no value. Two sites of a cell that give the same values, as where they lead to one form, count once. The methods share their sites, so they can agree on a difference that is only the sites' scatter, and the margin is only about one standard error of a difference. From each method's conduction edge, 29 levels lay on average 0.57 eV higher in r²SCAN than in the RPA with G₀W₀'s edge, and 0.40 higher in HSE06 (19 and 14% of G₀W₀'s gap). DD-PBE0's and HISS's differed from the RPA's by 2 and 5% of it (root mean squares), though their gaps are 17% wider. In a larger sample r²SCAN's offset from the RPA was about 60% greater in Ga₂O₃ than in In-rich films, and HSE06's 35% (from seven and eight levels), so both probably understate a fall in levels with Ga. Shallow forms may ionise in a larger cell, and are commonest in films with little Ga. We found no measured thermodynamic level or formation energy of this defect in an amorphous film, so those and their trends with composition are unchecked. HSE06's gap of amorphous InGaZnO₄ is 21% under measured ones, and DD-PBE0's and HISS's are 8 to 9% over."], "members": [{"member": "In:Ga:Zn = 0:2:1, cooled at 10 K/ps", "note": "Over 8 of 8 sites, with a standard error of about 0.09.", "r²SCAN": 0.18, "HSE06": -0.07, "DD-PBE0": -0.62, "HISS": -0.44, "HSE06, relaxed": -0.09}, {"member": "In:Ga:Zn = 1:2:1, cooled at 10 K/ps", "note": "Over 8 of 8 sites, with a standard error of about 0.06.", "r²SCAN": 0.7, "HSE06": 0.53, "DD-PBE0": 0.08, "HISS": 0.17, "HSE06, relaxed": 0.49}, {"member": "In:Ga:Zn = 3:2:1, cooled at 10 K/ps", "note": "Over 8 of 8 sites, with a standard error of about 0.06.", "r²SCAN": 0.87, "HSE06": 0.74, "DD-PBE0": 0.38, "HISS": 0.4, "HSE06, relaxed": 0.7}], "agreement": {"margin": 0.12, "all methods": {"on_each_member's_sign": {"agree": 1, "disagree": 1, "too_close_to_tell": 1}, "on_each_pair's_order": {"agree": 3, "disagree": 0}}, "HSE06 against r²SCAN": {"on_each_member's_sign": {"agree": 2, "disagree": 0, "too_close_to_tell": 1}, "on_each_pair's_order": {"agree": 3, "disagree": 0}, "mean_difference": -0.183, "mean_absolute_difference_as_percent_of_the_mean_size": 31.4, "mean_absolute_difference_in_changes_between_members_as_percent_of_their_mean_size": 17.4}, "DD-PBE0 against r²SCAN": {"on_each_member's_sign": {"agree": 1, "disagree": 1, "too_close_to_tell": 1}, "on_each_pair's_order": {"agree": 3, "disagree": 0}, "mean_difference": -0.637, "mean_absolute_difference_as_percent_of_the_mean_size": 109.1, "mean_absolute_difference_in_changes_between_members_as_percent_of_their_mean_size": 44.9}, "HISS against r²SCAN": {"on_each_member's_sign": {"agree": 2, "disagree": 1}, "on_each_pair's_order": {"agree": 3, "disagree": 0}, "mean_difference": -0.54, "mean_absolute_difference_as_percent_of_the_mean_size": 92.6, "mean_absolute_difference_in_changes_between_members_as_percent_of_their_mean_size": 21.7}, "HSE06, relaxed against r²SCAN": {"on_each_member's_sign": {"agree": 2, "disagree": 0, "too_close_to_tell": 1}, "on_each_pair's_order": {"agree": 3, "disagree": 0}, "mean_difference": -0.217, "mean_absolute_difference_as_percent_of_the_mean_size": 37.1, "mean_absolute_difference_in_changes_between_members_as_percent_of_their_mean_size": 14.5}}}, {"quantity": "the mean over sites of the level (+2/0) from the conduction edge once each charge has made the most downhill of its lowest few hops, if any, in eV", "methods_and_checks": ["Plane-wave PAW DFT, in periodic amorphous cells of about 72 metal atoms that a learned potential quenched and r²SCAN relaxed. r²SCAN found the structures, and the hybrids are single points there. DD-PBE0 has 1/ε∞ of exact exchange, and HISS is a double range-separated hybrid. \"HSE06, relaxed\" is no single point, but has each structure converged again in HSE06. At each charge DFT relaxed starting structures about the site, and for a full shell that stayed there a learned potential proposed more. The lowest form at the site was taken, which needn't be the lowest in the cell. Where hops were searched, it then settled, step by step, into any lower minimum that it reaches with its electrons kept, either over less than 0.2 eV or, if that minimum is no hop away, by a way no higher than its lowest hop. Values are for the settled form unless they say otherwise. At charge 0 only forms with both H on metals were searched, and others may lie lower. At +2, which was searched less widely, the pair is H₂, or one H on metal with a hydroxyl near it. A formation energy has the Fermi level at the conduction edge, counts O from ½O₂ and H from ½H₂ at rest, and has Kumagai and Oba's correction for a charge's images. A level (q/q′) is the Fermi level at which those charges tie. Levels are counted from the same method's conduction edge in the perfect cell, with its atoms at rest, so a negative one is in the gap and a positive one in the band. A site that has no such form, as one that traps nothing, has no value. Two sites of a cell that give the same values, as where they lead to one form, count once. The methods share their sites, so they can agree on a difference that is only the sites' scatter, and the margin is only about one standard error of a difference. From each method's conduction edge, 29 levels lay on average 0.57 eV higher in r²SCAN than in the RPA with G₀W₀'s edge, and 0.40 higher in HSE06 (19 and 14% of G₀W₀'s gap). DD-PBE0's and HISS's differed from the RPA's by 2 and 5% of it (root mean squares), though their gaps are 17% wider. In a larger sample r²SCAN's offset from the RPA was about 60% greater in Ga₂O₃ than in In-rich films, and HSE06's 35% (from seven and eight levels), so both probably understate a fall in levels with Ga. Shallow forms may ionise in a larger cell, and are commonest in films with little Ga. We found no measured thermodynamic level or formation energy of this defect in an amorphous film, so those and their trends with composition are unchecked. HSE06's gap of amorphous InGaZnO₄ is 21% under measured ones, and DD-PBE0's and HISS's are 8 to 9% over."], "members": [{"member": "In:Ga:Zn = 0:2:1, cooled at 10 K/ps", "note": "Over 7 of 8 sites, with a standard error of about 0.13.", "r²SCAN": 0.14, "HSE06": -0.12, "DD-PBE0": -0.69, "HISS": -0.52, "HSE06, relaxed": -0.14}, {"member": "In:Ga:Zn = 1:2:1, cooled at 10 K/ps", "note": "Over 8 of 8 sites, with a standard error of about 0.08.", "r²SCAN": 0.6, "HSE06": 0.41, "DD-PBE0": -0.03, "HISS": 0.07, "HSE06, relaxed": 0.38}, {"member": "In:Ga:Zn = 3:2:1, cooled at 10 K/ps", "note": "Over 7 of 8 sites, with a standard error of about 0.09.", "r²SCAN": 0.81, "HSE06": 0.68, "DD-PBE0": 0.32, "HISS": 0.36, "HSE06, relaxed": 0.64}], "agreement": {"margin": 0.18, "all methods": {"on_each_member's_sign": {"agree": 1, "disagree": 0, "too_close_to_tell": 2}, "on_each_pair's_order": {"agree": 3, "disagree": 0}}, "HSE06 against r²SCAN": {"on_each_member's_sign": {"agree": 2, "disagree": 0, "too_close_to_tell": 1}, "on_each_pair's_order": {"agree": 3, "disagree": 0}, "mean_difference": -0.193, "mean_absolute_difference_as_percent_of_the_mean_size": 37.4, "mean_absolute_difference_in_changes_between_members_as_percent_of_their_mean_size": 19.4}, "DD-PBE0 against r²SCAN": {"on_each_member's_sign": {"agree": 1, "disagree": 0, "too_close_to_tell": 2}, "on_each_pair's_order": {"agree": 3, "disagree": 0}, "mean_difference": -0.65, "mean_absolute_difference_as_percent_of_the_mean_size": 125.8, "mean_absolute_difference_in_changes_between_members_as_percent_of_their_mean_size": 50.7}, "HISS against r²SCAN": {"on_each_member's_sign": {"agree": 1, "disagree": 0, "too_close_to_tell": 2}, "on_each_pair's_order": {"agree": 3, "disagree": 0}, "mean_difference": -0.547, "mean_absolute_difference_as_percent_of_the_mean_size": 105.8, "mean_absolute_difference_in_changes_between_members_as_percent_of_their_mean_size": 31.3}, "HSE06, relaxed against r²SCAN": {"on_each_member's_sign": {"agree": 2, "disagree": 0, "too_close_to_tell": 1}, "on_each_pair's_order": {"agree": 3, "disagree": 0}, "mean_difference": -0.223, "mean_absolute_difference_as_percent_of_the_mean_size": 43.2, "mean_absolute_difference_in_changes_between_members_as_percent_of_their_mean_size": 16.4}}}, {"quantity": "the mean over sites of the formation energy at charge +2, in eV", "methods_and_checks": ["Plane-wave PAW DFT, in periodic amorphous cells of about 72 metal atoms that a learned potential quenched and r²SCAN relaxed. r²SCAN found the structures, and the hybrids are single points there. DD-PBE0 has 1/ε∞ of exact exchange, and HISS is a double range-separated hybrid. \"HSE06, relaxed\" is no single point, but has each structure converged again in HSE06. At each charge DFT relaxed starting structures about the site, and for a full shell that stayed there a learned potential proposed more. The lowest form at the site was taken, which needn't be the lowest in the cell. Where hops were searched, it then settled, step by step, into any lower minimum that it reaches with its electrons kept, either over less than 0.2 eV or, if that minimum is no hop away, by a way no higher than its lowest hop. Values are for the settled form unless they say otherwise. At charge 0 only forms with both H on metals were searched, and others may lie lower. At +2, which was searched less widely, the pair is H₂, or one H on metal with a hydroxyl near it. A formation energy has the Fermi level at the conduction edge, counts O from ½O₂ and H from ½H₂ at rest, and has Kumagai and Oba's correction for a charge's images. A level (q/q′) is the Fermi level at which those charges tie. Levels are counted from the same method's conduction edge in the perfect cell, with its atoms at rest, so a negative one is in the gap and a positive one in the band. A site that has no such form, as one that traps nothing, has no value. Two sites of a cell that give the same values, as where they lead to one form, count once. The methods share their sites, so they can agree on a difference that is only the sites' scatter, and the margin is only about one standard error of a difference. From each method's conduction edge, 29 levels lay on average 0.57 eV higher in r²SCAN than in the RPA with G₀W₀'s edge, and 0.40 higher in HSE06 (19 and 14% of G₀W₀'s gap). DD-PBE0's and HISS's differed from the RPA's by 2 and 5% of it (root mean squares), though their gaps are 17% wider. In a larger sample r²SCAN's offset from the RPA was about 60% greater in Ga₂O₃ than in In-rich films, and HSE06's 35% (from seven and eight levels), so both probably understate a fall in levels with Ga. Shallow forms may ionise in a larger cell, and are commonest in films with little Ga. We found no measured thermodynamic level or formation energy of this defect in an amorphous film, so those and their trends with composition are unchecked. HSE06's gap of amorphous InGaZnO₄ is 21% under measured ones, and DD-PBE0's and HISS's are 8 to 9% over."], "members": [{"member": "In:Ga:Zn = 0:2:1, cooled at 10 K/ps", "note": "Over 8 of 8 sites, with a standard error of about 0.21.", "r²SCAN": 3.85, "HSE06": 4.27, "DD-PBE0": 5.43, "HISS": 5.27, "HSE06, relaxed": 4.32}, {"member": "In:Ga:Zn = 1:2:1, cooled at 10 K/ps", "note": "Over 8 of 8 sites, with a standard error of about 0.11.", "r²SCAN": 2.45, "HSE06": 2.7, "DD-PBE0": 3.61, "HISS": 3.63, "HSE06, relaxed": 2.76}, {"member": "In:Ga:Zn = 3:2:1, cooled at 10 K/ps", "note": "Over 8 of 8 sites, with a standard error of about 0.15.", "r²SCAN": 2.28, "HSE06": 2.43, "DD-PBE0": 3.17, "HISS": 3.35, "HSE06, relaxed": 2.51}], "agreement": {"margin": 0.3, "all methods": {"on_each_member's_sign": {"agree": 3, "disagree": 0}, "on_each_pair's_order": {"agree": 2, "disagree": 0, "too_close_to_tell": 1}}, "HSE06 against r²SCAN": {"on_each_member's_sign": {"agree": 3, "disagree": 0}, "on_each_pair's_order": {"agree": 2, "disagree": 0, "too_close_to_tell": 1}, "mean_difference": 0.273, "mean_absolute_difference_as_percent_of_the_mean_size": 9.6, "mean_absolute_difference_in_changes_between_members_as_percent_of_their_mean_size": 17.2}, "DD-PBE0 against r²SCAN": {"on_each_member's_sign": {"agree": 3, "disagree": 0}, "on_each_pair's_order": {"agree": 2, "disagree": 0, "too_close_to_tell": 1}, "mean_difference": 1.21, "mean_absolute_difference_as_percent_of_the_mean_size": 42.3, "mean_absolute_difference_in_changes_between_members_as_percent_of_their_mean_size": 43.9}, "HISS against r²SCAN": {"on_each_member's_sign": {"agree": 3, "disagree": 0}, "on_each_pair's_order": {"agree": 2, "disagree": 0, "too_close_to_tell": 1}, "mean_difference": 1.22, "mean_absolute_difference_as_percent_of_the_mean_size": 42.8, "mean_absolute_difference_in_changes_between_members_as_percent_of_their_mean_size": 22.3}, "HSE06, relaxed against r²SCAN": {"on_each_member's_sign": {"agree": 3, "disagree": 0}, "on_each_pair's_order": {"agree": 2, "disagree": 0, "too_close_to_tell": 1}, "mean_difference": 0.337, "mean_absolute_difference_as_percent_of_the_mean_size": 11.8, "mean_absolute_difference_in_changes_between_members_as_percent_of_their_mean_size": 15.3}}}, {"quantity": "the mean over sites of the formation energy at charge 0, in eV", "methods_and_checks": ["Plane-wave PAW DFT, in periodic amorphous cells of about 72 metal atoms that a learned potential quenched and r²SCAN relaxed. r²SCAN found the structures, and the hybrids are single points there. DD-PBE0 has 1/ε∞ of exact exchange, and HISS is a double range-separated hybrid. \"HSE06, relaxed\" is no single point, but has each structure converged again in HSE06. At each charge DFT relaxed starting structures about the site, and for a full shell that stayed there a learned potential proposed more. The lowest form at the site was taken, which needn't be the lowest in the cell. Where hops were searched, it then settled, step by step, into any lower minimum that it reaches with its electrons kept, either over less than 0.2 eV or, if that minimum is no hop away, by a way no higher than its lowest hop. Values are for the settled form unless they say otherwise. At charge 0 only forms with both H on metals were searched, and others may lie lower. At +2, which was searched less widely, the pair is H₂, or one H on metal with a hydroxyl near it. A formation energy has the Fermi level at the conduction edge, counts O from ½O₂ and H from ½H₂ at rest, and has Kumagai and Oba's correction for a charge's images. A level (q/q′) is the Fermi level at which those charges tie. Levels are counted from the same method's conduction edge in the perfect cell, with its atoms at rest, so a negative one is in the gap and a positive one in the band. A site that has no such form, as one that traps nothing, has no value. Two sites of a cell that give the same values, as where they lead to one form, count once. The methods share their sites, so they can agree on a difference that is only the sites' scatter, and the margin is only about one standard error of a difference. From each method's conduction edge, 29 levels lay on average 0.57 eV higher in r²SCAN than in the RPA with G₀W₀'s edge, and 0.40 higher in HSE06 (19 and 14% of G₀W₀'s gap). DD-PBE0's and HISS's differed from the RPA's by 2 and 5% of it (root mean squares), though their gaps are 17% wider. In a larger sample r²SCAN's offset from the RPA was about 60% greater in Ga₂O₃ than in In-rich films, and HSE06's 35% (from seven and eight levels), so both probably understate a fall in levels with Ga. Shallow forms may ionise in a larger cell, and are commonest in films with little Ga. We found no measured thermodynamic level or formation energy of this defect in an amorphous film, so those and their trends with composition are unchecked. HSE06's gap of amorphous InGaZnO₄ is 21% under measured ones, and DD-PBE0's and HISS's are 8 to 9% over."], "members": [{"member": "In:Ga:Zn = 0:2:1, cooled at 10 K/ps", "note": "Over 8 of 8 sites, with a standard error of about 0.09.", "r²SCAN": 4.2, "HSE06": 4.14, "DD-PBE0": 4.19, "HISS": 4.4, "HSE06, relaxed": 4.14}, {"member": "In:Ga:Zn = 1:2:1, cooled at 10 K/ps", "note": "Over 8 of 8 sites, with a standard error of about 0.11.", "r²SCAN": 3.85, "HSE06": 3.75, "DD-PBE0": 3.77, "HISS": 3.97, "HSE06, relaxed": 3.74}, {"member": "In:Ga:Zn = 3:2:1, cooled at 10 K/ps", "note": "Over 8 of 8 sites, with a standard error of about 0.13.", "r²SCAN": 4.03, "HSE06": 3.91, "DD-PBE0": 3.92, "HISS": 4.16, "HSE06, relaxed": 3.91}], "agreement": {"margin": 0.19, "all methods": {"on_each_member's_sign": {"agree": 3, "disagree": 0}, "on_each_pair's_order": {"agree": 1, "disagree": 0, "too_close_to_tell": 2}}, "HSE06 against r²SCAN": {"on_each_member's_sign": {"agree": 3, "disagree": 0}, "on_each_pair's_order": {"agree": 1, "disagree": 0, "too_close_to_tell": 2}, "mean_difference": -0.0933, "mean_absolute_difference_as_percent_of_the_mean_size": 2.3, "mean_absolute_difference_in_changes_between_members_as_percent_of_their_mean_size": 17.1}, "DD-PBE0 against r²SCAN": {"on_each_member's_sign": {"agree": 3, "disagree": 0}, "on_each_pair's_order": {"agree": 1, "disagree": 0, "too_close_to_tell": 2}, "mean_difference": -0.0667, "mean_absolute_difference_as_percent_of_the_mean_size": 1.7, "mean_absolute_difference_in_changes_between_members_as_percent_of_their_mean_size": 28.6}, "HISS against r²SCAN": {"on_each_member's_sign": {"agree": 3, "disagree": 0}, "on_each_pair's_order": {"agree": 1, "disagree": 0, "too_close_to_tell": 2}, "mean_difference": 0.15, "mean_absolute_difference_as_percent_of_the_mean_size": 3.7, "mean_absolute_difference_in_changes_between_members_as_percent_of_their_mean_size": 22.9}, "HSE06, relaxed against r²SCAN": {"on_each_member's_sign": {"agree": 3, "disagree": 0}, "on_each_pair's_order": {"agree": 1, "disagree": 0, "too_close_to_tell": 2}, "mean_difference": -0.0967, "mean_absolute_difference_as_percent_of_the_mean_size": 2.4, "mean_absolute_difference_in_changes_between_members_as_percent_of_their_mean_size": 17.1}}}, {"quantity": "the mean over sites of the energy of filling the same site's vacancy from H₂, from charge 0 to 0, for each H and with electrons at the conduction edge, in eV", "methods_and_checks": ["Plane-wave PAW DFT, in periodic amorphous cells of about 72 metal atoms that a learned potential quenched and r²SCAN relaxed. r²SCAN found the structures, and the hybrids are single points there. DD-PBE0 has 1/ε∞ of exact exchange, and HISS is a double range-separated hybrid. \"HSE06, relaxed\" is no single point, but has each structure converged again in HSE06. At each charge DFT relaxed starting structures about the site, and for a full shell that stayed there a learned potential proposed more. The lowest form at the site was taken, which needn't be the lowest in the cell. Where hops were searched, it then settled, step by step, into any lower minimum that it reaches with its electrons kept, either over less than 0.2 eV or, if that minimum is no hop away, by a way no higher than its lowest hop. Values are for the settled form unless they say otherwise. At charge 0 only forms with both H on metals were searched, and others may lie lower. At +2, which was searched less widely, the pair is H₂, or one H on metal with a hydroxyl near it. A formation energy has the Fermi level at the conduction edge, counts O from ½O₂ and H from ½H₂ at rest, and has Kumagai and Oba's correction for a charge's images. A level (q/q′) is the Fermi level at which those charges tie. Levels are counted from the same method's conduction edge in the perfect cell, with its atoms at rest, so a negative one is in the gap and a positive one in the band. A site that has no such form, as one that traps nothing, has no value. Two sites of a cell that give the same values, as where they lead to one form, count once. The methods share their sites, so they can agree on a difference that is only the sites' scatter, and the margin is only about one standard error of a difference. From each method's conduction edge, 29 levels lay on average 0.57 eV higher in r²SCAN than in the RPA with G₀W₀'s edge, and 0.40 higher in HSE06 (19 and 14% of G₀W₀'s gap). DD-PBE0's and HISS's differed from the RPA's by 2 and 5% of it (root mean squares), though their gaps are 17% wider. In a larger sample r²SCAN's offset from the RPA was about 60% greater in Ga₂O₃ than in In-rich films, and HSE06's 35% (from seven and eight levels), so both probably understate a fall in levels with Ga. Shallow forms may ionise in a larger cell, and are commonest in films with little Ga. We found no measured thermodynamic level or formation energy of this defect in an amorphous film, so those and their trends with composition are unchecked. HSE06's gap of amorphous InGaZnO₄ is 21% under measured ones, and DD-PBE0's and HISS's are 8 to 9% over."], "members": [{"member": "In:Ga:Zn = 0:2:1, cooled at 10 K/ps", "note": "Over 6 of 8 sites, with a standard error of about 0.06.", "r²SCAN": 0.04, "HSE06": 0.09, "DD-PBE0": 0.05, "HISS": 0.01, "HSE06, relaxed": 0.09}, {"member": "In:Ga:Zn = 1:2:1, cooled at 10 K/ps", "note": "Over 6 of 8 sites, with a standard error of about 0.05.", "r²SCAN": 0.1, "HSE06": 0.14, "DD-PBE0": 0.11, "HISS": 0.04, "HSE06, relaxed": 0.14}, {"member": "In:Ga:Zn = 3:2:1, cooled at 10 K/ps", "note": "Over 8 of 8 sites, with a standard error of about 0.09.", "r²SCAN": 0.11, "HSE06": 0.14, "DD-PBE0": 0.12, "HISS": 0.02, "HSE06, relaxed": 0.15}], "agreement": {"margin": 0.12, "all methods": {"on_each_member's_sign": {"agree": 0, "disagree": 0, "too_close_to_tell": 3}, "on_each_pair's_order": {"agree": 0, "disagree": 0, "too_close_to_tell": 3}}, "HSE06 against r²SCAN": {"on_each_member's_sign": {"agree": 0, "disagree": 0, "too_close_to_tell": 3}, "on_each_pair's_order": {"agree": 0, "disagree": 0, "too_close_to_tell": 3}, "mean_difference": 0.04, "mean_absolute_difference_as_percent_of_the_mean_size": null, "mean_absolute_difference_in_changes_between_members_as_percent_of_their_mean_size": null}, "DD-PBE0 against r²SCAN": {"on_each_member's_sign": {"agree": 0, "disagree": 0, "too_close_to_tell": 3}, "on_each_pair's_order": {"agree": 0, "disagree": 0, "too_close_to_tell": 3}, "mean_difference": 0.01, "mean_absolute_difference_as_percent_of_the_mean_size": null, "mean_absolute_difference_in_changes_between_members_as_percent_of_their_mean_size": null}, "HISS against r²SCAN": {"on_each_member's_sign": {"agree": 0, "disagree": 0, "too_close_to_tell": 3}, "on_each_pair's_order": {"agree": 0, "disagree": 0, "too_close_to_tell": 3}, "mean_difference": -0.06, "mean_absolute_difference_as_percent_of_the_mean_size": null, "mean_absolute_difference_in_changes_between_members_as_percent_of_their_mean_size": null}, "HSE06, relaxed against r²SCAN": {"on_each_member's_sign": {"agree": 0, "disagree": 0, "too_close_to_tell": 3}, "on_each_pair's_order": {"agree": 0, "disagree": 0, "too_close_to_tell": 3}, "mean_difference": 0.0433, "mean_absolute_difference_as_percent_of_the_mean_size": null, "mean_absolute_difference_in_changes_between_members_as_percent_of_their_mean_size": null}}}, {"quantity": "the mean over sites of the energy of filling the same site's vacancy from H₂, from charge +2 to 0, for each H and with electrons at the conduction edge, in eV", "methods_and_checks": ["Plane-wave PAW DFT, in periodic amorphous cells of about 72 metal atoms that a learned potential quenched and r²SCAN relaxed. r²SCAN found the structures, and the hybrids are single points there. DD-PBE0 has 1/ε∞ of exact exchange, and HISS is a double range-separated hybrid. \"HSE06, relaxed\" is no single point, but has each structure converged again in HSE06. At each charge DFT relaxed starting structures about the site, and for a full shell that stayed there a learned potential proposed more. The lowest form at the site was taken, which needn't be the lowest in the cell. Where hops were searched, it then settled, step by step, into any lower minimum that it reaches with its electrons kept, either over less than 0.2 eV or, if that minimum is no hop away, by a way no higher than its lowest hop. Values are for the settled form unless they say otherwise. At charge 0 only forms with both H on metals were searched, and others may lie lower. At +2, which was searched less widely, the pair is H₂, or one H on metal with a hydroxyl near it. A formation energy has the Fermi level at the conduction edge, counts O from ½O₂ and H from ½H₂ at rest, and has Kumagai and Oba's correction for a charge's images. A level (q/q′) is the Fermi level at which those charges tie. Levels are counted from the same method's conduction edge in the perfect cell, with its atoms at rest, so a negative one is in the gap and a positive one in the band. A site that has no such form, as one that traps nothing, has no value. Two sites of a cell that give the same values, as where they lead to one form, count once. The methods share their sites, so they can agree on a difference that is only the sites' scatter, and the margin is only about one standard error of a difference. From each method's conduction edge, 29 levels lay on average 0.57 eV higher in r²SCAN than in the RPA with G₀W₀'s edge, and 0.40 higher in HSE06 (19 and 14% of G₀W₀'s gap). DD-PBE0's and HISS's differed from the RPA's by 2 and 5% of it (root mean squares), though their gaps are 17% wider. In a larger sample r²SCAN's offset from the RPA was about 60% greater in Ga₂O₃ than in In-rich films, and HSE06's 35% (from seven and eight levels), so both probably understate a fall in levels with Ga. Shallow forms may ionise in a larger cell, and are commonest in films with little Ga. We found no measured thermodynamic level or formation energy of this defect in an amorphous film, so those and their trends with composition are unchecked. HSE06's gap of amorphous InGaZnO₄ is 21% under measured ones, and DD-PBE0's and HISS's are 8 to 9% over."], "members": [{"member": "In:Ga:Zn = 0:2:1, cooled at 10 K/ps", "note": "Over 5 of 8 sites, with a standard error of about 0.10.", "r²SCAN": -0.19, "HSE06": -0.42, "DD-PBE0": -1.0, "HISS": -0.85, "HSE06, relaxed": -0.44}, {"member": "In:Ga:Zn = 1:2:1, cooled at 10 K/ps", "note": "Over 6 of 8 sites, with a standard error of about 0.11.", "r²SCAN": 0.07, "HSE06": -0.1, "DD-PBE0": -0.57, "HISS": -0.53, "HSE06, relaxed": -0.14}, {"member": "In:Ga:Zn = 3:2:1, cooled at 10 K/ps", "note": "Over 8 of 8 sites, with a standard error of about 0.10.", "r²SCAN": 0.34, "HSE06": 0.21, "DD-PBE0": -0.17, "HISS": -0.2, "HSE06, relaxed": 0.18}], "agreement": {"margin": 0.15, "all methods": {"on_each_member's_sign": {"agree": 1, "disagree": 1, "too_close_to_tell": 1}, "on_each_pair's_order": {"agree": 3, "disagree": 0}}, "HSE06 against r²SCAN": {"on_each_member's_sign": {"agree": 2, "disagree": 0, "too_close_to_tell": 1}, "on_each_pair's_order": {"agree": 3, "disagree": 0}, "mean_difference": -0.177, "mean_absolute_difference_as_percent_of_the_mean_size": 88.3, "mean_absolute_difference_in_changes_between_members_as_percent_of_their_mean_size": 18.9}, "DD-PBE0 against r²SCAN": {"on_each_member's_sign": {"agree": 1, "disagree": 1, "too_close_to_tell": 1}, "on_each_pair's_order": {"agree": 3, "disagree": 0}, "mean_difference": -0.653, "mean_absolute_difference_as_percent_of_the_mean_size": 326.7, "mean_absolute_difference_in_changes_between_members_as_percent_of_their_mean_size": 56.6}, "HISS against r²SCAN": {"on_each_member's_sign": {"agree": 1, "disagree": 1, "too_close_to_tell": 1}, "on_each_pair's_order": {"agree": 3, "disagree": 0}, "mean_difference": -0.6, "mean_absolute_difference_as_percent_of_the_mean_size": 300.0, "mean_absolute_difference_in_changes_between_members_as_percent_of_their_mean_size": 22.6}, "HSE06, relaxed against r²SCAN": {"on_each_member's_sign": {"agree": 2, "disagree": 0, "too_close_to_tell": 1}, "on_each_pair's_order": {"agree": 3, "disagree": 0}, "mean_difference": -0.207, "mean_absolute_difference_as_percent_of_the_mean_size": 103.3, "mean_absolute_difference_in_changes_between_members_as_percent_of_their_mean_size": 17.0}}}, {"quantity": "the mean over sites of the barrier of the lowest hop found at charge 0 (H moves among the metals), in eV", "methods_and_checks": ["Plane-wave PAW DFT, in periodic amorphous cells of about 72 metal atoms that a learned potential quenched and r²SCAN relaxed. r²SCAN found the structures, and the hybrids are single points there. DD-PBE0 has 1/ε∞ of exact exchange, and HISS is a double range-separated hybrid. \"HSE06, relaxed\" is no single point, but has each structure converged again in HSE06. At each charge DFT relaxed starting structures about the site, and for a full shell that stayed there a learned potential proposed more. The lowest form at the site was taken, which needn't be the lowest in the cell. Where hops were searched, it then settled, step by step, into any lower minimum that it reaches with its electrons kept, either over less than 0.2 eV or, if that minimum is no hop away, by a way no higher than its lowest hop. Values are for the settled form unless they say otherwise. At charge 0 only forms with both H on metals were searched, and others may lie lower. At +2, which was searched less widely, the pair is H₂, or one H on metal with a hydroxyl near it. A hop moves an O or H by over 1.5 Å to another site, or changes what an H is bonded to. It keeps any trapped electrons at every minimum and saddle on its way, and in r²SCAN has a barrier back of at least 0.15 eV. Its barrier is r²SCAN's highest saddle over the start, with no zero-point energy or correction for images. Where it has several, those within 0.1 eV of that one were tested too, and some lower ones, as where its prefactor is large. Its rate adds the waiting time over any of them that lengthens the wait by a quarter or more in some method. An untested one may still be the slowest. A rate is along that one way, and counts no time in any minimum but the start. A hop's end may fall further. A single hop may be undone, so these aren't the activation energies of diffusion. A hop is a site's lowest of its sort in r²SCAN, even where the defect would sooner ionise. A site has no value where none of that sort was converged, and may have none where its search suggests a lower one, so those that have one needn't be typical. Nor has it one in a method in which the hop is shallow, with a filled level at its start or a counted saddle over the conduction edge or within 0.3 eV of it. Two sites of a cell that give the same values, as where they lead to one form, count once. The methods share their sites, so they can agree on a difference that is only the sites' scatter, and the margin is only about one standard error of a difference. Against the RPA at the same structures, 36 barriers of defects with H were on average 12% lower in r²SCAN, and 7 to 8% in HSE06 and DD-PBE0, while HISS's scattered by 12%. For 24 of bare vacancies, the root mean square difference was 5% in HSE06 and DD-PBE0, 10% in r²SCAN and 14% in HISS. Converged again in cells eight times as large, in r²SCAN at the lower cutoff, 61 barriers moved by 0.10 eV (root mean square; 12% of their mean), and most where the defect rearranges the film widely. Nine more had saddles whose filled level lay over r²SCAN's conduction edge or within 0.3 eV of it, and at least four of those ionised. Even with their electrons kept at the defect, the nine fell by 25% on average (17% in HSE06 at those structures), and two by over 75%. We found no measured barrier or rate that is known to be this defect's, so these values are unchecked. Models of films' anneals and transistors' drift that were built on like calculations have missed their tests against measurements."], "members": [{"member": "In:Ga:Zn = 0:2:1, cooled at 10 K/ps", "note": "Over 8 of 8 sites, with a standard error of about 0.11.", "r²SCAN": 0.84, "HSE06": 0.85, "DD-PBE0": 0.87, "HISS": 0.92, "HSE06, relaxed": 0.85}, {"member": "In:Ga:Zn = 1:2:1, cooled at 10 K/ps", "note": "Over 7 of 8 sites, with a standard error of about 0.16.", "r²SCAN": 0.63, "HSE06": 0.66, "DD-PBE0": 0.68, "HISS": 0.73, "HSE06, relaxed": 0.67}, {"member": "In:Ga:Zn = 3:2:1, cooled at 10 K/ps", "note": "Over 7 of 8 sites, with a standard error of about 0.13. In r²SCAN the defect would probably ionise first at 2 of them.", "r²SCAN": 0.75, "HSE06": 0.73, "DD-PBE0": 0.74, "HISS": 0.76, "HSE06, relaxed": 0.74}], "agreement": {"margin": 0.23, "all methods": {"on_each_member's_sign": {"agree": 3, "disagree": 0}, "on_each_pair's_order": {"agree": 0, "disagree": 0, "too_close_to_tell": 3}}, "HSE06 against r²SCAN": {"on_each_member's_sign": {"agree": 3, "disagree": 0}, "on_each_pair's_order": {"agree": 0, "disagree": 0, "too_close_to_tell": 3}, "mean_difference": 0.00667, "mean_absolute_difference_as_percent_of_the_mean_size": 2.7, "mean_absolute_difference_in_changes_between_members_as_percent_of_their_mean_size": null}, "DD-PBE0 against r²SCAN": {"on_each_member's_sign": {"agree": 3, "disagree": 0}, "on_each_pair's_order": {"agree": 0, "disagree": 0, "too_close_to_tell": 3}, "mean_difference": 0.0233, "mean_absolute_difference_as_percent_of_the_mean_size": 4.1, "mean_absolute_difference_in_changes_between_members_as_percent_of_their_mean_size": null}, "HISS against r²SCAN": {"on_each_member's_sign": {"agree": 3, "disagree": 0}, "on_each_pair's_order": {"agree": 0, "disagree": 0, "too_close_to_tell": 3}, "mean_difference": 0.0633, "mean_absolute_difference_as_percent_of_the_mean_size": 8.6, "mean_absolute_difference_in_changes_between_members_as_percent_of_their_mean_size": null}, "HSE06, relaxed against r²SCAN": {"on_each_member's_sign": {"agree": 3, "disagree": 0}, "on_each_pair's_order": {"agree": 0, "disagree": 0, "too_close_to_tell": 3}, "mean_difference": 0.0133, "mean_absolute_difference_as_percent_of_the_mean_size": 2.7, "mean_absolute_difference_in_changes_between_members_as_percent_of_their_mean_size": null}}}, {"quantity": "the mean over sites of log10 of the rate per second of the lowest hop found at charge 0 (H moves among the metals), at 400 °C", "methods_and_checks": ["Plane-wave PAW DFT, in periodic amorphous cells of about 72 metal atoms that a learned potential quenched and r²SCAN relaxed. r²SCAN found the structures, and the hybrids are single points there. DD-PBE0 has 1/ε∞ of exact exchange, and HISS is a double range-separated hybrid. \"HSE06, relaxed\" is no single point, but has each structure converged again in HSE06. At each charge DFT relaxed starting structures about the site, and for a full shell that stayed there a learned potential proposed more. The lowest form at the site was taken, which needn't be the lowest in the cell. Where hops were searched, it then settled, step by step, into any lower minimum that it reaches with its electrons kept, either over less than 0.2 eV or, if that minimum is no hop away, by a way no higher than its lowest hop. Values are for the settled form unless they say otherwise. At charge 0 only forms with both H on metals were searched, and others may lie lower. At +2, which was searched less widely, the pair is H₂, or one H on metal with a hydroxyl near it. A hop moves an O or H by over 1.5 Å to another site, or changes what an H is bonded to. It keeps any trapped electrons at every minimum and saddle on its way, and in r²SCAN has a barrier back of at least 0.15 eV. Its barrier is r²SCAN's highest saddle over the start, with no zero-point energy or correction for images. Where it has several, those within 0.1 eV of that one were tested too, and some lower ones, as where its prefactor is large. Its rate adds the waiting time over any of them that lengthens the wait by a quarter or more in some method. An untested one may still be the slowest. A rate is along that one way, and counts no time in any minimum but the start. A hop's end may fall further. A single hop may be undone, so these aren't the activation energies of diffusion. A hop is a site's lowest of its sort in r²SCAN, even where the defect would sooner ionise. A site has no value where none of that sort was converged, and may have none where its search suggests a lower one, so those that have one needn't be typical. Nor has it one in a method in which the hop is shallow, with a filled level at its start or a counted saddle over the conduction edge or within 0.3 eV of it. Rates are from harmonic transition-state theory with quantum modes and no thermal expansion, times Skodje and Truhlar's tunnelling factor for a parabolic barrier. A prefactor is one saddle's rate divided by exp(−barrier/kT), so it includes the zero-point energy, which the barrier leaves out. Every method's rate has r²SCAN's prefactor, in which any other mode within 15 cm⁻¹ of zero counts as 15. Two sites of a cell that give the same values, as where they lead to one form, count once. The methods share their sites, so they can agree on a difference that is only the sites' scatter, and the margin is only about one standard error of a difference. Against the RPA at the same structures, 36 barriers of defects with H were on average 12% lower in r²SCAN, and 7 to 8% in HSE06 and DD-PBE0, while HISS's scattered by 12%. For 24 of bare vacancies, the root mean square difference was 5% in HSE06 and DD-PBE0, 10% in r²SCAN and 14% in HISS. Converged again in cells eight times as large, in r²SCAN at the lower cutoff, 61 barriers moved by 0.10 eV (root mean square; 12% of their mean), and most where the defect rearranges the film widely. Nine more had saddles whose filled level lay over r²SCAN's conduction edge or within 0.3 eV of it, and at least four of those ionised. Even with their electrons kept at the defect, the nine fell by 25% on average (17% in HSE06 at those structures), and two by over 75%. We found no measured barrier or rate that is known to be this defect's, so these values are unchecked. Models of films' anneals and transistors' drift that were built on like calculations have missed their tests against measurements."], "members": [{"member": "In:Ga:Zn = 0:2:1, cooled at 10 K/ps", "note": "Over 8 of 8 sites, with a standard error of about 0.62.", "r²SCAN": 6.9, "HSE06": 6.8, "DD-PBE0": 6.6, "HISS": 6.2, "HSE06, relaxed": 6.8}, {"member": "In:Ga:Zn = 1:2:1, cooled at 10 K/ps", "note": "Over 7 of 8 sites, with a standard error of about 1.38.", "r²SCAN": 8.1, "HSE06": 7.9, "DD-PBE0": 7.8, "HISS": 7.4, "HSE06, relaxed": 7.8}, {"member": "In:Ga:Zn = 3:2:1, cooled at 10 K/ps", "note": "Over 7 of 8 sites, with a standard error of about 1.05. In r²SCAN the defect would probably ionise first at 2 of them. At 1 of the 8 sites the hop is too fast for the theory in some method, and the mean takes its formula's rate all the same, up to kT/h.", "r²SCAN": 7.1, "HSE06": 7.2, "DD-PBE0": 7.2, "HISS": 6.9, "HSE06, relaxed": 7.2}], "agreement": {"margin": 1.95, "all methods": {"on_each_member's_sign": {"agree": 3, "disagree": 0}, "on_each_pair's_order": {"agree": 0, "disagree": 0, "too_close_to_tell": 3}}, "HSE06 against r²SCAN": {"on_each_member's_sign": {"agree": 3, "disagree": 0}, "on_each_pair's_order": {"agree": 0, "disagree": 0, "too_close_to_tell": 3}, "mean_difference": -0.0667, "mean_absolute_difference_as_percent_of_the_mean_size": 1.8, "mean_absolute_difference_in_changes_between_members_as_percent_of_their_mean_size": null}, "DD-PBE0 against r²SCAN": {"on_each_member's_sign": {"agree": 3, "disagree": 0}, "on_each_pair's_order": {"agree": 0, "disagree": 0, "too_close_to_tell": 3}, "mean_difference": -0.167, "mean_absolute_difference_as_percent_of_the_mean_size": 3.2, "mean_absolute_difference_in_changes_between_members_as_percent_of_their_mean_size": null}, "HISS against r²SCAN": {"on_each_member's_sign": {"agree": 3, "disagree": 0}, "on_each_pair's_order": {"agree": 0, "disagree": 0, "too_close_to_tell": 3}, "mean_difference": -0.533, "mean_absolute_difference_as_percent_of_the_mean_size": 7.2, "mean_absolute_difference_in_changes_between_members_as_percent_of_their_mean_size": null}, "HSE06, relaxed against r²SCAN": {"on_each_member's_sign": {"agree": 3, "disagree": 0}, "on_each_pair's_order": {"agree": 0, "disagree": 0, "too_close_to_tell": 3}, "mean_difference": -0.1, "mean_absolute_difference_as_percent_of_the_mean_size": 2.3, "mean_absolute_difference_in_changes_between_members_as_percent_of_their_mean_size": null}}}, {"quantity": "the mean over sites of the barrier of the lowest hop found at charge 0 (from two H on metals to H₂), in eV", "methods_and_checks": ["Plane-wave PAW DFT, in periodic amorphous cells of about 72 metal atoms that a learned potential quenched and r²SCAN relaxed. r²SCAN found the structures, and the hybrids are single points there. DD-PBE0 has 1/ε∞ of exact exchange, and HISS is a double range-separated hybrid. \"HSE06, relaxed\" is no single point, but has each structure converged again in HSE06. At each charge DFT relaxed starting structures about the site, and for a full shell that stayed there a learned potential proposed more. The lowest form at the site was taken, which needn't be the lowest in the cell. Where hops were searched, it then settled, step by step, into any lower minimum that it reaches with its electrons kept, either over less than 0.2 eV or, if that minimum is no hop away, by a way no higher than its lowest hop. Values are for the settled form unless they say otherwise. At charge 0 only forms with both H on metals were searched, and others may lie lower. At +2, which was searched less widely, the pair is H₂, or one H on metal with a hydroxyl near it. A hop moves an O or H by over 1.5 Å to another site, or changes what an H is bonded to. It keeps any trapped electrons at every minimum and saddle on its way, and in r²SCAN has a barrier back of at least 0.15 eV. Its barrier is r²SCAN's highest saddle over the start, with no zero-point energy or correction for images. Where it has several, those within 0.1 eV of that one were tested too, and some lower ones, as where its prefactor is large. Its rate adds the waiting time over any of them that lengthens the wait by a quarter or more in some method. An untested one may still be the slowest. A rate is along that one way, and counts no time in any minimum but the start. A hop's end may fall further. A single hop may be undone, so these aren't the activation energies of diffusion. A hop is a site's lowest of its sort in r²SCAN, even where the defect would sooner ionise. A site has no value where none of that sort was converged, and may have none where its search suggests a lower one, so those that have one needn't be typical. Nor has it one in a method in which the hop is shallow, with a filled level at its start or a counted saddle over the conduction edge or within 0.3 eV of it. Two sites of a cell that give the same values, as where they lead to one form, count once. The methods share their sites, so they can agree on a difference that is only the sites' scatter, and the margin is only about one standard error of a difference. Against the RPA at the same structures, 36 barriers of defects with H were on average 12% lower in r²SCAN, and 7 to 8% in HSE06 and DD-PBE0, while HISS's scattered by 12%. For 24 of bare vacancies, the root mean square difference was 5% in HSE06 and DD-PBE0, 10% in r²SCAN and 14% in HISS. Converged again in cells eight times as large, in r²SCAN at the lower cutoff, 61 barriers moved by 0.10 eV (root mean square; 12% of their mean), and most where the defect rearranges the film widely. Nine more had saddles whose filled level lay over r²SCAN's conduction edge or within 0.3 eV of it, and at least four of those ionised. Even with their electrons kept at the defect, the nine fell by 25% on average (17% in HSE06 at those structures), and two by over 75%. We found no measured barrier or rate that is known to be this defect's, so these values are unchecked. Models of films' anneals and transistors' drift that were built on like calculations have missed their tests against measurements."], "members": [{"member": "In:Ga:Zn = 0:2:1, cooled at 10 K/ps", "note": "Over 7 of 8 sites, with a standard error of about 0.11.", "r²SCAN": 1.33, "HSE06": 1.39, "DD-PBE0": 1.48, "HISS": 1.58, "HSE06, relaxed": 1.39}, {"member": "In:Ga:Zn = 1:2:1, cooled at 10 K/ps", "note": "Over 8 of 8 sites, with a standard error of about 0.09. In r²SCAN the hop is shallow at 2 of them, where a larger cell would probably lower its barrier.", "HSE06": 1.26, "DD-PBE0": 1.32, "HISS": 1.47, "HSE06, relaxed": 1.26}, {"member": "In:Ga:Zn = 3:2:1, cooled at 10 K/ps", "note": "Over 6 of 8 sites, with a standard error of about 0.10. In r²SCAN the defect would probably ionise first at 2 of them, and the hop is shallow at 2 of them, where a larger cell would probably lower its barrier.", "HSE06": 1.33, "DD-PBE0": 1.37, "HISS": 1.5, "HSE06, relaxed": 1.34}], "agreement": {"margin": 0.16, "all methods": {"on_each_member's_sign": {"agree": 3, "disagree": 0}, "on_each_pair's_order": {"agree": 0, "disagree": 0, "too_close_to_tell": 3}}, "DD-PBE0 against HSE06": {"on_each_member's_sign": {"agree": 3, "disagree": 0}, "on_each_pair's_order": {"agree": 0, "disagree": 0, "too_close_to_tell": 3}, "mean_difference": 0.0633, "mean_absolute_difference_as_percent_of_the_mean_size": 4.8, "mean_absolute_difference_in_changes_between_members_as_percent_of_their_mean_size": null}, "HISS against HSE06": {"on_each_member's_sign": {"agree": 3, "disagree": 0}, "on_each_pair's_order": {"agree": 0, "disagree": 0, "too_close_to_tell": 3}, "mean_difference": 0.19, "mean_absolute_difference_as_percent_of_the_mean_size": 14.3, "mean_absolute_difference_in_changes_between_members_as_percent_of_their_mean_size": null}, "HSE06, relaxed against HSE06": {"on_each_member's_sign": {"agree": 3, "disagree": 0}, "on_each_pair's_order": {"agree": 0, "disagree": 0, "too_close_to_tell": 3}, "mean_difference": 0.00333, "mean_absolute_difference_as_percent_of_the_mean_size": 0.3, "mean_absolute_difference_in_changes_between_members_as_percent_of_their_mean_size": null}}}, {"quantity": "the mean over sites of log10 of the rate per second of the lowest hop found at charge 0 (from two H on metals to H₂), at 400 °C", "methods_and_checks": ["Plane-wave PAW DFT, in periodic amorphous cells of about 72 metal atoms that a learned potential quenched and r²SCAN relaxed. r²SCAN found the structures, and the hybrids are single points there. DD-PBE0 has 1/ε∞ of exact exchange, and HISS is a double range-separated hybrid. \"HSE06, relaxed\" is no single point, but has each structure converged again in HSE06. At each charge DFT relaxed starting structures about the site, and for a full shell that stayed there a learned potential proposed more. The lowest form at the site was taken, which needn't be the lowest in the cell. Where hops were searched, it then settled, step by step, into any lower minimum that it reaches with its electrons kept, either over less than 0.2 eV or, if that minimum is no hop away, by a way no higher than its lowest hop. Values are for the settled form unless they say otherwise. At charge 0 only forms with both H on metals were searched, and others may lie lower. At +2, which was searched less widely, the pair is H₂, or one H on metal with a hydroxyl near it. A hop moves an O or H by over 1.5 Å to another site, or changes what an H is bonded to. It keeps any trapped electrons at every minimum and saddle on its way, and in r²SCAN has a barrier back of at least 0.15 eV. Its barrier is r²SCAN's highest saddle over the start, with no zero-point energy or correction for images. Where it has several, those within 0.1 eV of that one were tested too, and some lower ones, as where its prefactor is large. Its rate adds the waiting time over any of them that lengthens the wait by a quarter or more in some method. An untested one may still be the slowest. A rate is along that one way, and counts no time in any minimum but the start. A hop's end may fall further. A single hop may be undone, so these aren't the activation energies of diffusion. A hop is a site's lowest of its sort in r²SCAN, even where the defect would sooner ionise. A site has no value where none of that sort was converged, and may have none where its search suggests a lower one, so those that have one needn't be typical. Nor has it one in a method in which the hop is shallow, with a filled level at its start or a counted saddle over the conduction edge or within 0.3 eV of it. Rates are from harmonic transition-state theory with quantum modes and no thermal expansion, times Skodje and Truhlar's tunnelling factor for a parabolic barrier. A prefactor is one saddle's rate divided by exp(−barrier/kT), so it includes the zero-point energy, which the barrier leaves out. Every method's rate has r²SCAN's prefactor, in which any other mode within 15 cm⁻¹ of zero counts as 15. Two sites of a cell that give the same values, as where they lead to one form, count once. The methods share their sites, so they can agree on a difference that is only the sites' scatter, and the margin is only about one standard error of a difference. Against the RPA at the same structures, 36 barriers of defects with H were on average 12% lower in r²SCAN, and 7 to 8% in HSE06 and DD-PBE0, while HISS's scattered by 12%. For 24 of bare vacancies, the root mean square difference was 5% in HSE06 and DD-PBE0, 10% in r²SCAN and 14% in HISS. Converged again in cells eight times as large, in r²SCAN at the lower cutoff, 61 barriers moved by 0.10 eV (root mean square; 12% of their mean), and most where the defect rearranges the film widely. Nine more had saddles whose filled level lay over r²SCAN's conduction edge or within 0.3 eV of it, and at least four of those ionised. Even with their electrons kept at the defect, the nine fell by 25% on average (17% in HSE06 at those structures), and two by over 75%. We found no measured barrier or rate that is known to be this defect's, so these values are unchecked. Models of films' anneals and transistors' drift that were built on like calculations have missed their tests against measurements."], "members": [{"member": "In:Ga:Zn = 0:2:1, cooled at 10 K/ps", "note": "Over 7 of 8 sites, with a standard error of about 0.84.", "r²SCAN": 3.6, "HSE06": 3.1, "DD-PBE0": 2.4, "HISS": 1.7, "HSE06, relaxed": 3.1}, {"member": "In:Ga:Zn = 1:2:1, cooled at 10 K/ps", "note": "Over 8 of 8 sites, with a standard error of about 0.65. In r²SCAN the hop is shallow at 2 of them, where a larger cell would probably lower its barrier.", "HSE06": 3.9, "DD-PBE0": 3.4, "HISS": 2.3, "HSE06, relaxed": 3.9}, {"member": "In:Ga:Zn = 3:2:1, cooled at 10 K/ps", "note": "Over 6 of 8 sites, with a standard error of about 0.66. In r²SCAN the defect would probably ionise first at 2 of them, and the hop is shallow at 2 of them, where a larger cell would probably lower its barrier.", "HSE06": 3.2, "DD-PBE0": 2.9, "HISS": 1.9, "HSE06, relaxed": 3.1}], "agreement": {"margin": 1.19, "all methods": {"on_each_member's_sign": {"agree": 3, "disagree": 0}, "on_each_pair's_order": {"agree": 0, "disagree": 0, "too_close_to_tell": 3}}, "DD-PBE0 against HSE06": {"on_each_member's_sign": {"agree": 3, "disagree": 0}, "on_each_pair's_order": {"agree": 0, "disagree": 0, "too_close_to_tell": 3}, "mean_difference": -0.5, "mean_absolute_difference_as_percent_of_the_mean_size": 14.7, "mean_absolute_difference_in_changes_between_members_as_percent_of_their_mean_size": null}, "HISS against HSE06": {"on_each_member's_sign": {"agree": 3, "disagree": 0}, "on_each_pair's_order": {"agree": 0, "disagree": 0, "too_close_to_tell": 3}, "mean_difference": -1.43, "mean_absolute_difference_as_percent_of_the_mean_size": 42.2, "mean_absolute_difference_in_changes_between_members_as_percent_of_their_mean_size": null}, "HSE06, relaxed against HSE06": {"on_each_member's_sign": {"agree": 3, "disagree": 0}, "on_each_pair's_order": {"agree": 0, "disagree": 0, "too_close_to_tell": 3}, "mean_difference": -0.0333, "mean_absolute_difference_as_percent_of_the_mean_size": 1.0, "mean_absolute_difference_in_changes_between_members_as_percent_of_their_mean_size": null}}}, {"quantity": "the mean over sites of the barrier of the lowest hop found at charge 0 (from two H on metals to one H on metal and a hydroxyl), in eV", "methods_and_checks": ["Plane-wave PAW DFT, in periodic amorphous cells of about 72 metal atoms that a learned potential quenched and r²SCAN relaxed. r²SCAN found the structures, and the hybrids are single points there. DD-PBE0 has 1/ε∞ of exact exchange, and HISS is a double range-separated hybrid. \"HSE06, relaxed\" is no single point, but has each structure converged again in HSE06. At each charge DFT relaxed starting structures about the site, and for a full shell that stayed there a learned potential proposed more. The lowest form at the site was taken, which needn't be the lowest in the cell. Where hops were searched, it then settled, step by step, into any lower minimum that it reaches with its electrons kept, either over less than 0.2 eV or, if that minimum is no hop away, by a way no higher than its lowest hop. Values are for the settled form unless they say otherwise. At charge 0 only forms with both H on metals were searched, and others may lie lower. At +2, which was searched less widely, the pair is H₂, or one H on metal with a hydroxyl near it. A hop moves an O or H by over 1.5 Å to another site, or changes what an H is bonded to. It keeps any trapped electrons at every minimum and saddle on its way, and in r²SCAN has a barrier back of at least 0.15 eV. Its barrier is r²SCAN's highest saddle over the start, with no zero-point energy or correction for images. Where it has several, those within 0.1 eV of that one were tested too, and some lower ones, as where its prefactor is large. Its rate adds the waiting time over any of them that lengthens the wait by a quarter or more in some method. An untested one may still be the slowest. A rate is along that one way, and counts no time in any minimum but the start. A hop's end may fall further. A single hop may be undone, so these aren't the activation energies of diffusion. A hop is a site's lowest of its sort in r²SCAN, even where the defect would sooner ionise. A site has no value where none of that sort was converged, and may have none where its search suggests a lower one, so those that have one needn't be typical. Nor has it one in a method in which the hop is shallow, with a filled level at its start or a counted saddle over the conduction edge or within 0.3 eV of it. Two sites of a cell that give the same values, as where they lead to one form, count once. The methods share their sites, so they can agree on a difference that is only the sites' scatter, and the margin is only about one standard error of a difference. Against the RPA at the same structures, 36 barriers of defects with H were on average 12% lower in r²SCAN, and 7 to 8% in HSE06 and DD-PBE0, while HISS's scattered by 12%. For 24 of bare vacancies, the root mean square difference was 5% in HSE06 and DD-PBE0, 10% in r²SCAN and 14% in HISS. Converged again in cells eight times as large, in r²SCAN at the lower cutoff, 61 barriers moved by 0.10 eV (root mean square; 12% of their mean), and most where the defect rearranges the film widely. Nine more had saddles whose filled level lay over r²SCAN's conduction edge or within 0.3 eV of it, and at least four of those ionised. Even with their electrons kept at the defect, the nine fell by 25% on average (17% in HSE06 at those structures), and two by over 75%. We found no measured barrier or rate that is known to be this defect's, so these values are unchecked. Models of films' anneals and transistors' drift that were built on like calculations have missed their tests against measurements."], "members": [{"member": "In:Ga:Zn = 0:2:1, cooled at 10 K/ps", "note": "Over 8 of 8 sites, with a standard error of about 0.14.", "r²SCAN": 1.72, "HSE06": 1.78, "DD-PBE0": 1.87, "HISS": 2.0, "HSE06, relaxed": 1.78}, {"member": "In:Ga:Zn = 1:2:1, cooled at 10 K/ps", "note": "Over 6 of 8 sites, with a standard error of about 0.10.", "r²SCAN": 1.12, "HSE06": 1.16, "DD-PBE0": 1.21, "HISS": 1.35, "HSE06, relaxed": 1.16}, {"member": "In:Ga:Zn = 3:2:1, cooled at 10 K/ps", "note": "Over 6 of 8 sites, with a standard error of about 0.19. In r²SCAN the defect would probably ionise first at 2 of them.", "r²SCAN": 1.18, "HSE06": 1.22, "DD-PBE0": 1.24, "HISS": 1.41, "HSE06, relaxed": 1.23}], "agreement": {"margin": 0.27, "all methods": {"on_each_member's_sign": {"agree": 3, "disagree": 0}, "on_each_pair's_order": {"agree": 2, "disagree": 0, "too_close_to_tell": 1}}, "HSE06 against r²SCAN": {"on_each_member's_sign": {"agree": 3, "disagree": 0}, "on_each_pair's_order": {"agree": 2, "disagree": 0, "too_close_to_tell": 1}, "mean_difference": 0.0467, "mean_absolute_difference_as_percent_of_the_mean_size": 3.5, "mean_absolute_difference_in_changes_between_members_as_percent_of_their_mean_size": 3.3}, "DD-PBE0 against r²SCAN": {"on_each_member's_sign": {"agree": 3, "disagree": 0}, "on_each_pair's_order": {"agree": 2, "disagree": 0, "too_close_to_tell": 1}, "mean_difference": 0.1, "mean_absolute_difference_as_percent_of_the_mean_size": 7.5, "mean_absolute_difference_in_changes_between_members_as_percent_of_their_mean_size": 15.0}, "HISS against r²SCAN": {"on_each_member's_sign": {"agree": 3, "disagree": 0}, "on_each_pair's_order": {"agree": 2, "disagree": 0, "too_close_to_tell": 1}, "mean_difference": 0.247, "mean_absolute_difference_as_percent_of_the_mean_size": 18.4, "mean_absolute_difference_in_changes_between_members_as_percent_of_their_mean_size": 8.3}, "HSE06, relaxed against r²SCAN": {"on_each_member's_sign": {"agree": 3, "disagree": 0}, "on_each_pair's_order": {"agree": 2, "disagree": 0, "too_close_to_tell": 1}, "mean_difference": 0.05, "mean_absolute_difference_as_percent_of_the_mean_size": 3.7, "mean_absolute_difference_in_changes_between_members_as_percent_of_their_mean_size": 3.3}}}, {"quantity": "the mean over sites of log10 of the rate per second of the lowest hop found at charge 0 (from two H on metals to one H on metal and a hydroxyl), at 400 °C", "methods_and_checks": ["Plane-wave PAW DFT, in periodic amorphous cells of about 72 metal atoms that a learned potential quenched and r²SCAN relaxed. r²SCAN found the structures, and the hybrids are single points there. DD-PBE0 has 1/ε∞ of exact exchange, and HISS is a double range-separated hybrid. \"HSE06, relaxed\" is no single point, but has each structure converged again in HSE06. At each charge DFT relaxed starting structures about the site, and for a full shell that stayed there a learned potential proposed more. The lowest form at the site was taken, which needn't be the lowest in the cell. Where hops were searched, it then settled, step by step, into any lower minimum that it reaches with its electrons kept, either over less than 0.2 eV or, if that minimum is no hop away, by a way no higher than its lowest hop. Values are for the settled form unless they say otherwise. At charge 0 only forms with both H on metals were searched, and others may lie lower. At +2, which was searched less widely, the pair is H₂, or one H on metal with a hydroxyl near it. A hop moves an O or H by over 1.5 Å to another site, or changes what an H is bonded to. It keeps any trapped electrons at every minimum and saddle on its way, and in r²SCAN has a barrier back of at least 0.15 eV. Its barrier is r²SCAN's highest saddle over the start, with no zero-point energy or correction for images. Where it has several, those within 0.1 eV of that one were tested too, and some lower ones, as where its prefactor is large. Its rate adds the waiting time over any of them that lengthens the wait by a quarter or more in some method. An untested one may still be the slowest. A rate is along that one way, and counts no time in any minimum but the start. A hop's end may fall further. A single hop may be undone, so these aren't the activation energies of diffusion. A hop is a site's lowest of its sort in r²SCAN, even where the defect would sooner ionise. A site has no value where none of that sort was converged, and may have none where its search suggests a lower one, so those that have one needn't be typical. Nor has it one in a method in which the hop is shallow, with a filled level at its start or a counted saddle over the conduction edge or within 0.3 eV of it. Rates are from harmonic transition-state theory with quantum modes and no thermal expansion, times Skodje and Truhlar's tunnelling factor for a parabolic barrier. A prefactor is one saddle's rate divided by exp(−barrier/kT), so it includes the zero-point energy, which the barrier leaves out. Every method's rate has r²SCAN's prefactor, in which any other mode within 15 cm⁻¹ of zero counts as 15. Two sites of a cell that give the same values, as where they lead to one form, count once. The methods share their sites, so they can agree on a difference that is only the sites' scatter, and the margin is only about one standard error of a difference. Against the RPA at the same structures, 36 barriers of defects with H were on average 12% lower in r²SCAN, and 7 to 8% in HSE06 and DD-PBE0, while HISS's scattered by 12%. For 24 of bare vacancies, the root mean square difference was 5% in HSE06 and DD-PBE0, 10% in r²SCAN and 14% in HISS. Converged again in cells eight times as large, in r²SCAN at the lower cutoff, 61 barriers moved by 0.10 eV (root mean square; 12% of their mean), and most where the defect rearranges the film widely. Nine more had saddles whose filled level lay over r²SCAN's conduction edge or within 0.3 eV of it, and at least four of those ionised. Even with their electrons kept at the defect, the nine fell by 25% on average (17% in HSE06 at those structures), and two by over 75%. We found no measured barrier or rate that is known to be this defect's, so these values are unchecked. Models of films' anneals and transistors' drift that were built on like calculations have missed their tests against measurements."], "members": [{"member": "In:Ga:Zn = 0:2:1, cooled at 10 K/ps", "note": "Over 8 of 8 sites, with a standard error of about 1.14.", "r²SCAN": 1.4, "HSE06": 1.0, "DD-PBE0": 0.3, "HISS": -0.7, "HSE06, relaxed": 1.0}, {"member": "In:Ga:Zn = 1:2:1, cooled at 10 K/ps", "note": "Over 6 of 8 sites, with a standard error of about 0.65.", "r²SCAN": 5.2, "HSE06": 4.8, "DD-PBE0": 4.5, "HISS": 3.4, "HSE06, relaxed": 4.8}, {"member": "In:Ga:Zn = 3:2:1, cooled at 10 K/ps", "note": "Over 6 of 8 sites, with a standard error of about 1.51. In r²SCAN the defect would probably ionise first at 2 of them.", "r²SCAN": 4.7, "HSE06": 4.4, "DD-PBE0": 4.2, "HISS": 3.0, "HSE06, relaxed": 4.4}], "agreement": {"margin": 2.14, "all methods": {"on_each_member's_sign": {"agree": 2, "disagree": 0, "too_close_to_tell": 1}, "on_each_pair's_order": {"agree": 2, "disagree": 0, "too_close_to_tell": 1}}, "HSE06 against r²SCAN": {"on_each_member's_sign": {"agree": 2, "disagree": 0, "too_close_to_tell": 1}, "on_each_pair's_order": {"agree": 2, "disagree": 0, "too_close_to_tell": 1}, "mean_difference": -0.367, "mean_absolute_difference_as_percent_of_the_mean_size": 9.7, "mean_absolute_difference_in_changes_between_members_as_percent_of_their_mean_size": 2.6}, "DD-PBE0 against r²SCAN": {"on_each_member's_sign": {"agree": 2, "disagree": 0, "too_close_to_tell": 1}, "on_each_pair's_order": {"agree": 2, "disagree": 0, "too_close_to_tell": 1}, "mean_difference": -0.767, "mean_absolute_difference_as_percent_of_the_mean_size": 20.4, "mean_absolute_difference_in_changes_between_members_as_percent_of_their_mean_size": 15.8}, "HISS against r²SCAN": {"on_each_member's_sign": {"agree": 2, "disagree": 0, "too_close_to_tell": 1}, "on_each_pair's_order": {"agree": 2, "disagree": 0, "too_close_to_tell": 1}, "mean_difference": -1.87, "mean_absolute_difference_as_percent_of_the_mean_size": 49.6, "mean_absolute_difference_in_changes_between_members_as_percent_of_their_mean_size": 10.5}, "HSE06, relaxed against r²SCAN": {"on_each_member's_sign": {"agree": 2, "disagree": 0, "too_close_to_tell": 1}, "on_each_pair's_order": {"agree": 2, "disagree": 0, "too_close_to_tell": 1}, "mean_difference": -0.367, "mean_absolute_difference_as_percent_of_the_mean_size": 9.7, "mean_absolute_difference_in_changes_between_members_as_percent_of_their_mean_size": 2.6}}}]}